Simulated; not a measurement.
{"formula": "TlAlSiO4", "space_group": "Pnma", "property": "point defect", "of": {"defect": "Al on Si's site"}, "method": {"name": "r²SCAN supercell at one k-point, searched from several starting structures in PBEsol, corrected for its size, and set against HSE06's band edges", "program": "VASP 6.6.1, with our DFT code for the band edges and the permittivity, and pydefect 0.10.1 for the correction"}, "notes": ["Charges from +3 to −1 were calculated, in a supercell of 56 atoms whose images lie 9.8 Å apart. There, at one mean-value k-point, away from Γ, VASP relaxed 15 defect structures with PBEsol, and then, with r²SCAN, the best at each charge that the defect held. A relaxation stops, often at its first step in the second functional, once it is predicted to gain under 4 meV more in the first or 8 meV in the second, and that gain is counted. One that runs out of steps may have up to 50 meV left. The size correction (after Kumagai and Oba) uses a static permittivity of 10 to 23 by axis.", "The band edges are HSE06's, by our DFT code, 4.8 eV apart. Aligned by the mean electrostatic potential, HSE06's valence-band top lies 0.66 eV below r²SCAN's, and its conduction-band bottom 0.21 eV above r²SCAN's, whose gap is 3.95 eV with the supercell's settings. These values leave out spin–orbit coupling, which narrows the ground state's gap by 0.22 eV. Unless it is said below, a deep level stays put while those edges move, so its depth changes by that edge's shift.", "This Al has no valence electron left to give once the defect's charge is −1, so at +1 the further holes are on the host's atoms. Only the nearest neighbours are listed, so longer bonds may be left out.", "The remaining notes are on the crystal's structure and ground state.", "The gap in r²SCAN is typically 20 to 30% too narrow, by our tests.", "With spin–orbit coupling a gap in r²SCAN is usually too narrow, so it needn't be nearer the real one than the gap without."], "caution": "Some of these results are doubtful; see the notes after them.", "structure": {"cell": {"a": 8.198, "b": 5.408, "c": 9.51}, "sites": [["Tl", "4c", 0.009, 0.25, 0.1834], ["Al", "4c", 0.3079, 0.25, 0.9124], ["Si", "4c", 0.2087, 0.25, 0.5731], ["O", "4c", 0.0148, 0.25, 0.562], ["O", "4c", 0.269, 0.25, 0.734], ["O", "8d", 0.2146, 0.5075, 0.9932]], "relaxed_in": "r²SCAN", "starting_structure": "a measured one from the Crystallography Open Database"}, "values": {"stable_charges": null, "transition_levels": null, "formation_energy_with_fermi_level_at_valence_band_top_eV": null, "formation_energy_with_fermi_level_in_mid_gap_eV": null}, "ground_state": {"method": "r²SCAN", "program": "our DFT code", "energy_above_hull_meV_per_atom": 0, "magnetic_order": "none"}, "notes_on_the_results": {"notes": ["The defect's levels aren't settled, since at a charge of +3 the whole cell rearranged. Started from the same rearrangement, the perfect supercell gains nothing that matters in PBEsol, so the rearrangement is the defect's own, and reaches too far for this cell.", "The study goes on without counting those runs of the defect, so none of the numbers below is settled. That leaves no calculated state at a charge of +3, though one there may be stable. It may lie far lower, so any formation energy below may be far too high, and any charge beyond those that were calculated is a guess. As the Fermi level rises through the gap, the defect's charge goes from +1 to 0, then −1. (+1/0) lies 1.19 eV above the valence-band top and 3.63 eV below the conduction-band bottom. (0/−1) lies 1.29 eV above the valence-band top and 3.53 eV below the conduction-band bottom. A missing state could only deepen the acceptor level.", "At a charge of −1, it has 4 O at 1.72 to 1.76 Å, where Si had 4 O at 1.59 to 1.64 Å. At a charge of 0, with one unpaired electron and 59% of the atoms' spin on one Tl and one O, it has 4 O at 1.71 to 1.79 Å, where Si had 4 O at 1.59 to 1.64 Å. At a charge of +1, it has 4 O at 1.71 to 1.83 Å, where Si had 4 O at 1.59 to 1.64 Å, and one Tl atom has moved 1.0 Å towards the defect's site.", "Formation energy, not settled: 0.73 eV with the Fermi level in mid-gap (0.65 eV at the valence-band top and −1.69 eV at the conduction-band bottom), under the conditions of growth that favour the defect most, with chemical potentials, counted from the elements at 0 K, of −6.62 eV for Al and −7.44 eV for Si, in equilibrium with O₂ gas at 1000 K and 1 bar, solid Al₂O₃ from the Materials Project and solid Tl₆Si₂O₇ from the Materials Project. Under the conditions that favour it least, it costs 1.50 eV more. Where the energy is below zero, the defect would form until it had moved the Fermi level.", "At a charge of 0 the defect can capture an electron from the conduction-band bottom, which frees 3.53 eV. Its luminescence isn't settled, since its levels aren't, so these numbers are only for information. The atoms then move, by 10.9 amu^½ Å in mass-weighted distance, and give 1.27 eV to phonons, so the emission peaks at 2.26 eV. Of that relaxation, 0.46 eV is the correction for the cell's size, mostly for the ions' polarisation beyond it. The motion and its forces are only those within the cell. By the forces that set off that motion, the phonons' mean energy is 49 meV, and so the Huang–Rhys factor is 26. That makes the band 0.59 eV wide at half its height in the cold, and 0.68 eV at 300 K. The two states' parabolas cross 1.0 eV up, which is the classical barrier to capture without light. Any error in HSE06's gap passes into these energies.", "At a charge of +3, +2 and +1 at least one starting structure didn't settle, or rearranged the whole cell, and is left out.", "These further numbers aren't settled. A state at a charge of +3 isn't counted, since the whole cell rearranged. If it is counted, then by r²SCAN's own states, at +3, +2, +1, 0 and −1, (+3/+1) lies 0.75 eV above the valence-band top.", "The remaining notes are on the crystal's structure and ground state.", "The crystal's relaxation began in space group P2_1/c with 28 atoms in the primitive cell, and ended within 0.03 Å of the higher symmetry of space group Pnma.", "Learned potentials relaxed some other structures of this formula and put them higher, and DFT didn't calculate them, so one may still be lower."], "on_the_method": {"known_error": "This sort of defect wasn't checked systematically, but donors' levels deeper than 0.1 eV were 0.4 eV from measured ones on average, and anion vacancies' 0.6 eV; formation energies were 0.5 eV off for Schottky and Frenkel pairs, nearly all in halides, and a like calculation of neutral oxygen vacancies was 0.8 eV off."}}, "run_times": {"this_property": ["Our DFT code, r²SCAN single point (28 atoms, 24 k-points): 19 s on 4 vCPUs (Intel Xeon).", "Our DFT code, r²SCAN single point (28 atoms, 90 k-points): 19 s on 16 vCPUs (Intel Xeon).", "Our DFT code, HSE06 single point (28 atoms, 18 k-points): 2.0 min on 16 vCPUs (Intel Xeon).", "Our DFT code, r²SCAN single point with band energies (28 atoms, 54 k-points, bands at 4 k-points): 13 s on 16 vCPUs (Intel Xeon).", "Our DFT code, r²SCAN DFPT Γ-point phonons, permittivity and Born charges with their ground state (28 atoms, 24 k-points, further k-points of its own for the field's response): 62 s on 16 vCPUs (AMD EPYC).", "pydefect, finite-size charge corrections, 18 runs: 2 to 5 s each on 4 vCPUs, summing to 44 s.", "Its runs, timed or not, include those on the perfect crystal, and any on an element, but not those behind its hull of competing phases."]}}